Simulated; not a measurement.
{"formula": "CsK2Ag2Cl7", "space_group": "I4/mmm", "property": "orbital make-up of the electronic states", "method": {"name": "r²SCAN+rVV10, with Löwdin's projections of the states", "program": "our DFT code", "known_error": "In our tests on 61 crystals, our DFT code and VASP agreed within 0.05 eV on a centre and 1 point on a share nine times in ten, but another choice of orbitals often changes a share by 10 to 60% of itself, and typically moves a centre by 0.1 eV, or by 0.3 for an early metal's d and 0.7 for a metal's p."}, "notes": ["Our DFT code projects the states on free atoms' orbitals, made orthogonal by Löwdin's method, and our own script averages over energy, so counts and shares are approximate.", "A shell's centre is the mean energy of the middle 80% of its filled states, over all its element's atoms, and its marks are the means around their 10% and 90% points. Its count includes its share of the bonds, so a formally empty shell has one too.", "Energies are from the Fermi level, and states are counted down to −12 eV, or −17 for Cs 5p, K 3p and Cl 3p. A shell may have gaps between its marks, so its centre is a mean and needn't be a level. Weight in a distant band can pull a mark far out, and the centre too.", "Densities of states are of both spins, and are converged to about 5%, except beside narrow peaks and in dips. Those at the Fermi level are averaged over about 0.1 eV, so beside a steep edge they take in its tail.", "The empty d shells of Cs and K aren't projected on, though those of Ca, Sr and Ba are. So the other atoms' figures take in part of that weight, and can read up to about a fifth higher than they would beside one of those three.", "The rest of the states lies in shells that aren't named, such as most elements' outer s, or in no orbital, as between the atoms. Most metals' empty p shells aren't projected on, so their neighbours' counts and shares take in part of that weight.", "These states are calculated without spin–orbit coupling, which would split Cs 5p."], "caution": "The crystal's structure or ground state is in some doubt; see the notes after the results.", "structure": {"cell": {"a": 5.063, "c": 25.512}, "sites": [["Cs", "2a", 0, 0, 0], ["K", "4e", 0, 0, 0.1807], ["Ag", "4e", 0, 0, 0.4001], ["Cl", "2b", 0, 0, 0.5], ["Cl", "4e", 0, 0, 0.3006], ["Cl", "8g", 0, 0.5, 0.099]], "relaxed_in": "r²SCAN+rVV10", "starting_structure": "a calculated one from the Alexandria database"}, "values": {"filled_shells": {"Cs 5p": {"electrons_per_atom": 6.0, "centre_eV": -6.82, "lower_mark_eV": -6.9, "upper_mark_eV": -6.1}, "K 3p": {"electrons_per_atom": 6.0, "centre_eV": -12.38, "lower_mark_eV": -12.4, "upper_mark_eV": -12.3}, "Ag 4d": {"electrons_per_atom": 9.5, "centre_eV": -3.6, "lower_mark_eV": -5.0, "upper_mark_eV": -1.5}, "Cl 3p": {"electrons_per_atom": 5.6, "centre_eV": -2.27, "lower_mark_eV": -4.6, "upper_mark_eV": -1.1}}, "states_at_the_fermi_level_per_eV_per_atom": 0.19, "mean_states_per_eV_per_atom_in_ranges_from_the_fermi_level": {"−1.5 to 0 eV": 0.67, "−0.3 to 0 eV": 0.21, "0 to 0.3 eV": 0.21, "0 to 1.5 eV": 0.11}, "shares_at_the_fermi_level_percent": {"Cl 3p": 62, "Ag 4d": 34, "the rest": 3}, "states_at_the_fermi_level_per_eV_per_atom_of_its_element": {"Ag 4d": 0.38, "Cl 3p": 0.2}}, "ground_state": {"method": "r²SCAN+rVV10", "program": "our DFT code", "energy_above_hull_meV_per_atom": 11, "magnetic_order": "none"}, "notes_on_the_results": {"notes": ["Within 1.5 eV of the Fermi level the density of states, per eV and atom and averaged over about 0.1 eV, is highest (2.12) at −1.40 eV. It stays above half of that from −2.18 to −1.18 eV, which reaches beyond those 1.5 eV. Within 1.5 eV of the Fermi level it is lowest (0.000) at the upper end of that range.", "The remaining notes are on the crystal's structure and ground state.", "By the formula's charges, there are holes on its Ag or its anions, which r²SCAN+rVV10 may spread too far. So the real crystal may have moments or a gap, as most other salts with such holes do in our calculations."]}, "run_times": {"this_property": ["Our DFT code, r²SCAN+rVV10 single point with density of states (12 atoms, 7×7×7 k-mesh, 13×13×13 k-mesh for the density of states): 48 s on 16 vCPUs (Intel Xeon)."]}}